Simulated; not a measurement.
{"formula": "Tl2SrCu2F7", "space_group": "I4/mmm", "property": "relaxed structure and formation energy", "method": {"name": "r²SCAN", "program": "our DFT code", "known_error": "On oxides and halides in our tests, it missed measured formation enthalpies by 0.07 eV per atom and volumes by 1% on average. Its competing phases and elements may have used any of our builds. Put on one zero, their energies agreed within 0.13 meV per atom in nine of ten, but about one magnetic run in fifty ended in another state."}, "notes": ["A learned potential took the relaxation's first steps, and DFT finished it. No distortion of lower symmetry was looked for, except any that an order of spins or orbitals brings, so the crystal may be unstable against one.", "The values with spin–orbit coupling rest on a further run, with no atom moved and the spins started along c. All the others leave it out. In our tests on six compounds, our DFT code and VASP differed by 0.01 eV per atom on average in the coupling's effect on the formation energy.", "The hull is built from a list of measured and predicted phases of these elements, in the same method. Most of those were relaxed by a learned potential and then loosely by DFT, which in a few left the potential's cell as it was.", "In our tests the cohesive energies of 22 transition metals missed by 0.4 eV per atom on average, and a compound carries its elements' errors in proportion.", "Without spin–orbit coupling, which lowers free atoms of Tl, Pb, Bi and Po, the cohesive energy is too high.", "The states at the Fermi level are averaged over about 0.1 eV.", "A label such as F1 counts that element's sites, in the structure's order.", "The formation energy is relative to hcp Tl, fcc Sr (ferromagnetic in r²SCAN, unlike the real metal; the moments lower that metal by about 8 meV per Sr atom), fcc Cu and F₂ molecules.", "Our list of phases has no other structure of this formula, so none was compared.", "Without a U, r²SCAN can turn an insulating oxide or halide with moments into a metal.", "r²SCAN can give a metal moments that are too large, or that the real one lacks, and can choose the wrong order."], "caution": "Some of these results are doubtful; see the notes after them.", "values": {"formation_energy_eV_per_atom": -2.324, "energy_above_hull_meV_per_atom": 89, "cohesive_energy_eV_per_atom": 3.98, "band_gap_eV": 0.0, "states_at_fermi_level_per_eV_per_atom": 0.17, "unenhanced_sommerfeld_coefficient_mJ_per_K2_per_mol_of_atoms": 0.4, "density_g_per_cm3": 6.91, "volume_Å3_per_atom": 15.14, "magnetic_order": "ferromagnetic", "kind_of_order_is_decided_in_this_method": false, "net_moment_μB_per_formula_unit": 1.0, "formation_energy_with_spin_orbit_eV_per_atom": -2.292, "band_gap_with_spin_orbit_eV": 0.0, "states_at_fermi_level_with_spin_orbit_per_eV_per_atom": 0.17, "dimensions_of_bonding": 3, "is_polar": false, "nearest_neighbours_Å": {"Cu–F": 2.02, "Sr–F": 2.67, "Tl–F": 2.7}, "neighbours": {"Tl": "9 F (1 at 2.70, 4 at 2.92 and 4 at 3.03 Å)", "Sr": "12 F (8 at 2.67 and 4 at 2.92 Å) [SrF₁₂ cuboctahedron]", "Cu": "6 F (1 at 2.02, 1 at 2.04 and 4 at 2.09 Å) [CuF₆ octahedron, angles 80 to 100°]", "F1": "2 Cu at 2.04 Å (180° apart) and 4 Sr at 2.92 Å", "F2": "1 Cu at 2.02 Å and 5 Tl (1 at 2.70 and 4 at 2.92 Å)", "F3": "2 Cu at 2.09 Å (161° apart), 2 Sr at 2.67 Å and 2 Tl at 3.03 Å"}, "shortest_distances_of_other_pairs_Å": {"Tl–Cu": 3.47, "Sr–Cu": 3.56, "Tl–Sr": 3.91}, "lowest_mixture_of_other_formulas": [{"formula": "TlCuF3", "space_group": "I4/mcm", "share_of_atoms": 0.417, "formation_energy_eV_per_atom": -1.91, "structure_is_from": "our own calculations"}, {"formula": "Tl2CuF4", "space_group": "Cmce", "share_of_atoms": 0.292, "formation_energy_eV_per_atom": -1.911, "structure_is_from": "our own calculations"}, {"formula": "SrF2", "space_group": "Fm-3m", "share_of_atoms": 0.25, "formation_energy_eV_per_atom": -4.24, "structure_is_from": "the Materials Project"}, {"formula": "Cu", "share_of_atoms": 0.042}], "energy_above_that_mixture_meV_per_atom": 89}, "structure": {"cell": {"a": 4.127, "c": 21.338}, "sites": [["Tl", "4e", 0, 0, 0.183], ["Sr", "2a", 0, 0, 0], ["Cu", "4e", 0, 0, 0.4045], ["F", "2b", 0, 0, 0.5], ["F", "4e", 0, 0, 0.3098], ["F", "8g", 0, 0.5, 0.0792]], "relaxed_in": "r²SCAN", "before_relaxation": {"source": "a calculated one from the Alexandria database", "space_group": "I4/mmm", "cell": {"a": 4.168, "c": 21.868}, "sites": [["Tl", "4e", 0, 0, 0.1839], ["Sr", "2a", 0, 0, 0], ["Cu", "4e", 0, 0, 0.4045], ["F", "2b", 0, 0, 0.5], ["F", "4e", 0, 0, 0.3092], ["F", "8g", 0, 0.5, 0.0793]]}}, "notes_on_the_results": {"notes": ["Through its 9 F, Tl shares faces with 4 Tl, 1 Sr and 4 Cu, edges with 4 Tl, and corners with 4 Tl, 4 Sr and 1 Cu. Through its 12 F, Sr shares faces with 2 Tl, 4 Sr and 8 Cu, and corners with 8 Tl and 4 Sr. Through its 6 F, Cu shares faces with 4 Tl and 4 Sr, and corners with 1 Tl and 5 Cu (Cu–F–Cu 161 to 180°).", "The magnetic order is undecided, since the lowest states are too close to rank with confidence.", "The Cu ions lie on a symmetry axis and, by a rough count from the net moment, may have their d level partly filled, and no run started from a Jahn–Teller distortion that alternates from ion to ion. So r²SCAN could have missed a gap that needs such a distortion, or an order of the orbitals or charges.", "Its Fermi level lies about 0.4 eV below a gap of about 0.7 eV, with 1 hole between them for every 12 atoms."]}, "run_times": {"relaxation_and_ground_state": ["The learned potential PET-MAD, first guess at the structure, which DFT may not use (12 atoms): 15 s on 4 vCPUs (AMD EPYC).", "Our DFT code, r²SCAN single point, 8 runs: from 10 s (12 atoms, 100 k-points, light settings) to 48 s (12 atoms, 100 k-points, spin-polarised, light settings) on 4 vCPUs (Intel Xeon), summing to 3.3 min.", "Our DFT code, r²SCAN single point, 4 runs (24 atoms, spin-polarised, light settings): from 9 s (64 k-points) to 21 s (100 k-points) on 16 vCPUs (Intel Xeon), summing to 58 s.", "Our DFT code, r²SCAN relaxation, 3 runs (spin-polarised): from 16 s (12 atoms, 576 k-points, 2 steps) to 35 s (24 atoms, 288 k-points, 2 steps) on 16 vCPUs (Intel Xeon), summing to 72 s.", "Our DFT code, r²SCAN single point with band energies, 3 runs (12 atoms, 576 k-points, spin-polarised): from 12 s (bands at 10 k-points) to 24 s (bands at 119 k-points) on 16 vCPUs (Intel Xeon), summing to 58 s.", "Our DFT code, r²SCAN single point with density of states (12 atoms, 147 k-points, 1,176-point k-mesh for the density of states, spin-polarised): 43 s on 16 vCPUs (Intel Xeon).", "Our DFT code, r²SCAN+SOC single point with density of states (12 atoms, 147 k-points, 1,176-point k-mesh for the density of states): 2.8 min on 16 vCPUs (Intel Xeon).", "Together these used 2.0 vCPU-hours."]}}